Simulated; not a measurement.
{"material": "amorphous Sb₃₃In₁₄Te₅₃", "family": "selector and phase-change alloys", "design": {"base": "Te", "second": "In", "second_percent": 14, "third": "Sb", "third_percent": 33, "fourth": null, "fourth_percent": 0}, "nominal_atomic_percent": {"In": 14.0, "Sb": 33.0, "Te": 53.0}, "method": "One cell of this glass, which learned potentials quenched from the melt and DFT then relaxed. One cell's values scatter about the glass's. The melts were cooled under a load, which was chosen to bring six trial glasses near their measured densities. So fast a quench leaves more disorder than a real glass has, and the composition may really crystallise or unmix. VASP then calculated the cells in r²SCAN+rVV10 at one k-point, without spin. A cell counts as relaxed if no force is over 0.15 eV/Å. A learned potential proposes how the ions follow a strain or a field, and directions in which it slides are pinned. That can leave one cell's modulus a fifth too high. The moduli are Voigt's averages, an upper bound. Neighbours are counted within 0.4 Å of the sum of their covalent radii but not across four-membered rings, and their means are over the atoms. The mean bond length averages each kind of bond's median. The formation energy is from the elements' crystals and molecules, whose runs had their own cutoff and k-meshes, with no correction. The electrons' responses are plain r²SCAN's. The spectrum is of independent electrons on a finer mesh, with the empty bands raised by HSE06's shift. Tauc's line is fitted where α is 100,000 to 400,000 per cm. The index is at 1550 nm, from that spectrum alone. The index leaves out the defects' absorption, below the Tauc gap or under 0.25 eV in r²SCAN. A nearly gapless cell's index can be a fifth from the others'.", "check_against_measurements": {"summary": "Against measurements on chalcogenide films and glasses, this method's mean error, and its root-mean-square error in a change, were: density 3% low and 4% (32 cases, and 1 with no value); Young's modulus 14% low and 20% (32 cases); index 7% high and 11% (18 cases); dielectric constant κ 4% high and 24% (8 cases, and 2 with no value); Tauc gap 22% low and 29% (27 cases). Over amorphous materials of all sorts, they were 1% high and 2% for 50 bond lengths, and 1% high and 13% for 53 coordination numbers. Between like materials the Tauc gap did no better than predicting no change. There were too few cases to judge dielectric constant κ. No formation energy or thermal conductivity was compared.", "properties": {"density": {"bar": "met", "least_change_taken_as_resolved": "10%"}, "Young's modulus": {"bar": "missed, with an error in a change of 20%, against a bar of 13% and 44% for predicting no change", "least_change_taken_as_resolved": "22%"}, "refractive index": {"bar": "missed, with an error in a change of 11%, against a bar of 3.5% and 22% for predicting no change", "least_change_taken_as_resolved": "13%"}, "mean bond length": {"bar": "missed, with an error in a change of 2.7% among films, against a bar of 2% and 22% for predicting no change", "least_change_taken_as_resolved": "4%"}, "mean coordination number": {"bar": "missed, with an error in a change of 13% (15% among films), against a bar of 10% and 69% for predicting no change", "least_change_taken_as_resolved": "17%"}}, "failed": {"Tauc gap, between like materials": "an error in a change of 29%, against a bar of 9% and 24% for predicting no change"}}, "atoms_in_the_cell": {"In": 14, "Sb": 32, "Te": 52}, "density_g_per_cm3": 5.936, "youngs_modulus_gpa": 24.504, "mean_coordination": 3.082, "mean_bond_length_angstrom": 2.909, "formation_energy_ev_per_atom": -0.091, "refractive_index": 5.143, "tauc_gap_ev": 0.45, "bulk_modulus_gpa": 18.997, "shear_modulus_gpa": 9.535, "hse06_gap_between_levels_at_gamma_ev": 0.694, "failures": ["It gave no response to a field. The electrons didn't reach self-consistency."], "structure_from_the_learned_potential": {"cubic_cell_side_angstrom": 14.813, "positions_angstrom": {"In": [[12.331, 12.839, 1.834], [3.773, 12.108, 11.087], [2.735, 12.035, 14.8], [8.962, 11.004, 2.978], [0.719, 4.476, 11.368], [8.313, 10.56, 9.963], [7.719, 5.651, 7.035], [13.381, 8.756, 11.369], [2.496, 0.731, 9.695], [5.81, 13.204, 7.638], [13.758, 12.95, 10.144], [2.175, 7.715, 4.32], [13.276, 6.244, 14.325], [6.428, 0.196, 14.181]], "Sb": [[7.021, 3.103, 2.516], [13.385, 4.881, 3.687], [6.771, 1.317, 4.809], [4.083, 3.033, 12.568], [11.962, 2.228, 1.201], [2.207, 5.594, 0.543], [4.872, 2.107, 0.849], [2.718, 10.111, 7.316], [3.807, 6.19, 7.705], [13.441, 1.635, 8.49], [4.915, 12.469, 2.816], [9.75, 8.429, 8.647], [8.212, 0.851, 9.945], [0.555, 13.399, 6.384], [3.96, 14.754, 12.12], [14.456, 7.19, 7.499], [9.592, 3.58, 12.878], [7.567, 6.364, 11.671], [9.673, 3.434, 4.464], [14.611, 2.678, 2.381], [11.625, 4.152, 6.524], [4.923, 5.243, 14.497], [5.411, 9.199, 13.618], [8.774, 7.205, 4.874], [13.425, 1.427, 4.691], [6.008, 7.574, 1.272], [10.445, 14.383, 13.124], [12.46, 9.391, 3.376], [13.671, 10.488, 0.93], [5.553, 5.359, 3.656], [11.034, 10.308, 14.436], [3.922, 0.981, 4.923]], "Te": [[5.601, 12.219, 14.772], [0.338, 9.588, 5.648], [8.675, 9.645, 6.292], [12.629, 3.634, 13.588], [5.484, 10.846, 9.18], [1.395, 3.052, 13.71], [12.485, 9.462, 8.81], [10.894, 1.472, 10.963], [10.184, 8.599, 1.814], [13.03, 14.707, 14.62], [1.892, 11.421, 2.534], [9.465, 13.008, 8.888], [3.156, 8.237, 1.661], [1.669, 12.444, 9.112], [11.462, 6.882, 5.93], [10.805, 4.911, 2.36], [6.434, 7.221, 8.957], [12.742, 13.499, 7.511], [5.377, 4.089, 6.275], [11.214, 12.006, 4.329], [14.546, 0.796, 10.968], [9.034, 1.574, 0.127], [5.265, 0.905, 8.612], [13.736, 4.577, 9.245], [4.582, 6.835, 12.195], [4.576, 8.21, 5.839], [3.074, 3.769, 9.957], [9.449, 3.873, 8.421], [7.423, 14.05, 3.031], [7.03, 3.306, 11.357], [3.825, 12.998, 5.628], [2.399, 10.158, 12.682], [0.603, 7.036, 12.611], [10.717, 0.849, 3.932], [3.251, 0.284, 2.245], [10.417, 5.757, 10.655], [1.732, 14.387, 13.74], [8.28, 13.262, 6.369], [8.342, 5.779, 14.512], [3.031, 4.197, 2.908], [14.124, 7.11, 2.101], [14.464, 11.167, 12.451], [7.607, 13.733, 11.92], [9.485, 12.522, 0.597], [8.046, 9.322, 12.589], [11.42, 11.973, 11.593], [6.409, 9.992, 3.393], [1.309, 5.443, 5.858], [14.711, 13.953, 3.57], [1.819, 8.185, 9.232], [11.252, 7.615, 12.847], [1.136, 1.379, 7.076]]}}, "structure_relaxed_by_dft": {"cubic_cell_side_angstrom": 15.031, "positions_angstrom": {"In": [[12.436, 12.998, 2.024], [3.827, 12.285, 11.208], [2.739, 12.099, 14.917], [9.073, 11.063, 3.275], [0.929, 4.685, 11.579], [8.348, 10.726, 10.065], [7.607, 5.673, 7.282], [13.703, 8.871, 11.306], [2.778, 1.141, 9.908], [5.868, 13.424, 7.704], [14.086, 13.286, 10.213], [2.199, 8.005, 4.253], [13.298, 6.339, 14.421], [6.532, 0.078, 14.301]], "Sb": [[7.002, 3.045, 2.602], [13.365, 5.115, 3.735], [6.692, 1.229, 4.838], [4.11, 3.066, 13.137], [12.048, 2.316, 1.223], [2.178, 5.733, 0.654], [4.985, 1.958, 0.824], [2.707, 10.317, 7.508], [3.7, 6.263, 7.683], [13.85, 1.987, 8.679], [5.043, 12.58, 2.773], [9.931, 8.601, 8.774], [8.543, 0.615, 10.139], [0.628, 13.863, 6.539], [4.067, 14.922, 12.253], [14.653, 7.585, 7.309], [9.736, 3.431, 12.922], [7.773, 6.383, 11.809], [9.745, 3.35, 4.613], [14.632, 2.911, 2.459], [11.645, 4.193, 6.718], [4.889, 5.328, 14.825], [5.812, 9.209, 14.241], [8.697, 7.185, 5.09], [13.584, 1.564, 4.77], [7.242, 7.75, 1.306], [10.703, 14.484, 13.531], [12.752, 9.514, 3.534], [13.703, 10.632, 1.05], [5.473, 5.329, 3.621], [11.053, 10.384, 14.747], [3.824, 0.773, 4.848]], "Te": [[5.63, 12.383, 14.941], [0.384, 9.91, 5.579], [8.604, 9.669, 6.443], [12.845, 3.657, 13.841], [5.558, 11.056, 9.261], [1.38, 3.037, 13.843], [12.539, 9.778, 8.816], [11.115, 1.358, 11.232], [10.156, 8.674, 1.857], [13.23, 14.963, 0.012], [2.051, 11.668, 2.54], [9.735, 13.136, 8.983], [2.979, 8.312, 1.601], [1.753, 12.668, 9.194], [11.32, 6.919, 6.084], [10.73, 4.922, 2.485], [6.153, 7.11, 9.189], [13.041, 13.887, 7.578], [5.309, 4.148, 6.252], [11.44, 11.975, 4.576], [14.94, 0.894, 11.08], [9.12, 1.555, 0.062], [5.422, 0.959, 8.651], [14.139, 4.785, 9.438], [4.842, 7.017, 12.584], [4.527, 8.334, 5.887], [3.401, 4.029, 10.357], [9.473, 3.889, 8.565], [7.586, 14.191, 3.125], [7.243, 3.42, 11.384], [3.933, 13.022, 5.669], [2.471, 10.262, 12.74], [0.583, 7.163, 12.929], [10.899, 0.841, 3.988], [3.269, 0.127, 2.109], [10.636, 5.779, 10.772], [1.808, 14.503, 13.82], [8.416, 13.431, 6.52], [8.685, 5.83, 14.539], [2.96, 4.131, 2.945], [14.16, 7.15, 1.986], [14.731, 11.293, 12.472], [7.877, 13.749, 12.147], [9.676, 12.684, 0.78], [8.171, 9.562, 12.716], [11.815, 12.282, 11.761], [6.426, 10.007, 3.312], [1.162, 5.733, 5.653], [14.88, 14.301, 3.74], [1.623, 8.307, 9.26], [11.471, 7.799, 12.788], [1.274, 1.654, 7.225]]}}, "run_times": ["melt and quench on a learned NEP in LAMMPS, and an anneal on PET-MAD-S 1.6, 6 runs (98 to 102 atoms): 880 to 1,275 s each on 4 vCPUs (AMD EPYC).", "r²SCAN+rVV10 relaxation in VASP, 6 runs (98 to 102 atoms): 653 to 1,547 s each on 16 vCPUs (AMD EPYC, Intel Xeon).", "r²SCAN response to a field in VASP, with no result, 3 runs: 107 to 13,327 s each on 16 vCPUs (AMD EPYC).", "r²SCAN+rVV10 elastic constants in VASP, 6 runs (98 to 102 atoms): 657 to 1,647 s each on 16 vCPUs (AMD EPYC, Intel Xeon).", "HSE06 levels in VASP, 4 runs (98 to 102 atoms): 213 to 387 s each on 16 vCPUs (AMD EPYC).", "r²SCAN optical spectrum in VASP, 4 runs (98 to 102 atoms): 444 to 790 s each on 16 vCPUs (Intel Xeon).", "r²SCAN response to a field in VASP (102 atoms): 2,151 s on 16 vCPUs (Intel Xeon).", "r²SCAN+rVV10 force constants in VASP (102 atoms): 891 s on 16 vCPUs (Intel Xeon)."]}